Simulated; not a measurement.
{"formula": "BaGe(PO4)2", "space_group": "C2/m", "property": "infrared spectrum", "method": {"name": "r²SCAN, from the harmonic vibrations at Γ and the Born charges", "program": "dft", "known_error": "In our tests of r²SCAN on 200 measured infrared and Raman lines of 41 crystals, half of the frequencies were within 1.6% and nine in ten within 7%, soft ones worst, but no intensity was compared with a measurement."}, "notes": ["By symmetry, the optical modes are 9Ag + 6Bg, seen in Raman spectra alone; and 7Au + 11Bu, seen in infrared spectra alone.", "The lines are at their harmonic, transverse frequencies. Stability away from Γ wasn't calculated. Intensities are areas, averaged over directions and for a mole of the formula as it's written. A relative one has the largest as 100, and is null where symmetry forbids the line. Brackets give the direction of the field that is absorbed. Only the main shares of the kinetic energy are given. A line with no motion named may still stretch bonds.", "The remaining notes are on the crystal's structure and ground state.", "The gap in r²SCAN is typically 20 to 30% too narrow, by our tests."], "structure": {"cell": {"a": 7.978, "b": 5.091, "c": 7.735, "beta": 95.07}, "sites": [["Ba", "2a", 0, 0, 0], ["Ge", "2c", 0, 0, 0.5], ["P", "4i", 0.3694, 0, 0.696], ["O", "4i", 0.2291, 0, 0.5493], ["O", "4i", 0.3174, 0, 0.8794], ["O", "8j", 0.0189, 0.253, 0.3244]], "relaxed_in": "r²SCAN", "starting_structure": "a measured one from the Crystallography Open Database"}, "values": {"infrared_active_lines": 18, "strongest_line_cm-1": 966, "its_intensity_km_per_mol": 2243, "total_intensity_km_per_mol": 8908, "highest_polar_longitudinal_frequency_cm-1": 1221, "lines": [{"frequency_cm-1": 78, "symmetry": "Bu (⊥ b)", "relative_intensity": 2, "raman_active": false, "kinetic_energy": "Ba 64%"}, {"frequency_cm-1": 81, "symmetry": "Au (∥ b)", "relative_intensity": 3, "raman_active": false, "kinetic_energy": "Ba 64%, O 18%"}, {"frequency_cm-1": 119, "symmetry": "Bg", "relative_intensity": null, "raman_active": true, "kinetic_energy": "O 100%", "motion": "turns PO₄ groups"}, {"frequency_cm-1": 147, "symmetry": "Bu (⊥ b)", "relative_intensity": 8, "raman_active": false, "kinetic_energy": "Ba 60%, O 28%"}, {"frequency_cm-1": 167, "symmetry": "Au (∥ b)", "relative_intensity": 2, "raman_active": false, "kinetic_energy": "O 91%", "motion": "turns PO₄ groups"}, {"frequency_cm-1": 193, "symmetry": "Ag", "relative_intensity": null, "raman_active": true, "kinetic_energy": "O 74%, P 26%", "motion": "shifts PO₄ groups"}, {"frequency_cm-1": 209, "symmetry": "Bg", "relative_intensity": null, "raman_active": true, "kinetic_energy": "O 75%, P 25%", "motion": "shifts PO₄ groups"}, {"frequency_cm-1": 223, "symmetry": "Bu (⊥ b)", "relative_intensity": 5, "raman_active": false, "kinetic_energy": "O 76%, Ge 16%", "motion": "turns PO₄ groups"}, {"frequency_cm-1": 230, "symmetry": "Ag", "relative_intensity": null, "raman_active": true, "kinetic_energy": "O 77%, P 23%", "motion": "shifts PO₄ groups"}, {"frequency_cm-1": 264, "symmetry": "Au (∥ b)", "relative_intensity": 3, "raman_active": false, "kinetic_energy": "O 97%", "motion": "turns PO₄ groups"}, {"frequency_cm-1": 290, "symmetry": "Bg", "relative_intensity": null, "raman_active": true, "kinetic_energy": "O 98%", "motion": "turns PO₄ groups"}, {"frequency_cm-1": 300, "symmetry": "Au (∥ b)", "relative_intensity": 34, "raman_active": false, "kinetic_energy": "Ge 51%, O 48%"}, {"frequency_cm-1": 313, "symmetry": "Bu (⊥ b)", "relative_intensity": 22, "raman_active": false, "kinetic_energy": "Ge 65%, O 27%"}, {"frequency_cm-1": 388, "symmetry": "Ag", "relative_intensity": null, "raman_active": true, "kinetic_energy": "O 79%, P 21%"}, {"frequency_cm-1": 416, "symmetry": "Bu (⊥ b)", "relative_intensity": 2, "raman_active": false, "kinetic_energy": "O 69%, Ge 25%", "motion": "bends PO₄ groups"}, {"frequency_cm-1": 431, "symmetry": "Bu (⊥ b)", "relative_intensity": 16, "raman_active": false, "kinetic_energy": "O 64%, Ge 33%"}, {"frequency_cm-1": 448, "symmetry": "Ag", "relative_intensity": null, "raman_active": true, "kinetic_energy": "O 100%", "motion": "bends PO₄ groups"}, {"frequency_cm-1": 477, "symmetry": "Au (∥ b)", "relative_intensity": 2, "raman_active": false, "kinetic_energy": "O 94%", "motion": "bends PO₄ groups"}, {"frequency_cm-1": 500, "symmetry": "Bg", "relative_intensity": null, "raman_active": true, "kinetic_energy": "O 100%", "motion": "bends PO₄ groups"}, {"frequency_cm-1": 533, "symmetry": "Bu (⊥ b)", "relative_intensity": 13, "raman_active": false, "kinetic_energy": "O 70%, P 30%", "motion": "bends PO₄ groups"}, {"frequency_cm-1": 542, "symmetry": "Ag", "relative_intensity": null, "raman_active": true, "kinetic_energy": "O 69%, P 31%", "motion": "bends PO₄ groups"}, {"frequency_cm-1": 567, "symmetry": "Bg", "relative_intensity": null, "raman_active": true, "kinetic_energy": "O 65%, P 35%", "motion": "bends PO₄ groups"}, {"frequency_cm-1": 583, "symmetry": "Au (∥ b)", "relative_intensity": 2, "raman_active": false, "kinetic_energy": "O 59%, P 32%", "motion": "bends PO₄ groups"}, {"frequency_cm-1": 665, "symmetry": "Ag", "relative_intensity": null, "raman_active": true, "kinetic_energy": "O 81%, P 19%", "motion": "bends PO₄ groups"}, {"frequency_cm-1": 667, "symmetry": "Bu (⊥ b)", "relative_intensity": 17, "raman_active": false, "kinetic_energy": "O 63%, P 30%", "motion": "bends PO₄ groups"}, {"frequency_cm-1": 931, "symmetry": "Bg", "relative_intensity": null, "raman_active": true, "kinetic_energy": "O 62%, P 38%", "motion": "stretches P–O antisymmetrically"}, {"frequency_cm-1": 966, "symmetry": "Au (∥ b)", "relative_intensity": 100, "raman_active": false, "kinetic_energy": "O 61%, P 39%", "motion": "stretches P–O antisymmetrically"}, {"frequency_cm-1": 990, "symmetry": "Ag", "relative_intensity": null, "raman_active": true, "kinetic_energy": "O 72%, P 28%", "motion": "stretches P–O antisymmetrically"}, {"frequency_cm-1": 995, "symmetry": "Bu (⊥ b)", "relative_intensity": 31, "raman_active": false, "kinetic_energy": "O 86%", "motion": "stretches P–O"}, {"frequency_cm-1": 1047, "symmetry": "Ag", "relative_intensity": null, "raman_active": true, "kinetic_energy": "O 89%", "motion": "stretches P–O"}, {"frequency_cm-1": 1061, "symmetry": "Bu (⊥ b)", "relative_intensity": 56, "raman_active": false, "kinetic_energy": "O 74%, P 26%", "motion": "stretches P–O"}, {"frequency_cm-1": 1126, "symmetry": "Bu (⊥ b)", "relative_intensity": 78, "raman_active": false, "kinetic_energy": "O 65%, P 35%", "motion": "stretches P–O antisymmetrically"}, {"frequency_cm-1": 1193, "symmetry": "Ag", "relative_intensity": null, "raman_active": true, "kinetic_energy": "O 58%, P 42%", "motion": "stretches P–O antisymmetrically"}]}, "ground_state": {"method": "r²SCAN", "program": "dft", "energy_above_hull_meV_per_atom": 0, "magnetic_order": "none"}, "notes_on_the_results": {"notes": ["The Born charges, as means over directions and each element's atoms, are 2.74 for Ba, 4.31 for Ge, 3.61 for P and −1.78 for O."]}, "run_times": {"this_property": ["r²SCAN DFPT Γ-point phonons, permittivity and Born charges with their ground state (12 atoms, 64 k-points, 64-point k-mesh for the density and further k-points of its own for the field's response): 19 s on 16 vCPUs (AMD EPYC)."]}}